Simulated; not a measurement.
{"formula": "Tb3CuSiSe7", "space_group": "P6_3", "property": "point defect", "of": {"defect": "Tb vacancy"}, "method": {"name": "r²SCAN supercell at one k-point, searched from several starting structures in PBEsol, corrected for its size, and set against HSE06's band edges", "program": "VASP 6.6.1, with our DFT code for the band edges and the permittivity, and pydefect 0.10.1 for the correction", "known_error": "This sort of defect wasn't checked systematically, but donors' levels deeper than 0.1 eV were 0.4 eV from measured ones on average, and anion vacancies' 0.6 eV, and localised holes were up to 0.8 eV too deep; formation energies were 0.5 eV off for Schottky and Frenkel pairs, nearly all in halides, and a like calculation of neutral oxygen vacancies was 0.8 eV off."}, "notes": ["Charges from +1 to −3 were calculated, in a supercell of 48 atoms whose images lie 10.3 Å apart. There, at one mean-value k-point, away from Γ, VASP relaxed 49 defect structures with PBEsol, and then, with r²SCAN, the best at each charge that the defect held. A relaxation stops, often at its first step in the second functional, once it is predicted to gain under 4 meV more in the first or 8 meV in the second, and that gain is counted. One that runs out of steps may have up to 50 meV left. The size correction (after Kumagai and Oba) uses a static permittivity of 15.8 to 17.4 by axis.", "Aligned by the mean electrostatic potential, HSE06's valence-band top lies 0.39 eV below r²SCAN's, and its conduction-band bottom 0.12 eV above r²SCAN's, whose gap is 1.84 eV with the supercell's settings. The 4f electrons of Tb are held in the core, so any band edge, level or trapping that they would bring is left out. Unless it is said below, a deep level stays put while those edges move, so its depth changes by that edge's shift.", "At a charge of −1 or above, the vacancy's holes can bond the anions around it in many ways. So further starting structures brought those anions together, or moved one towards the empty site. The most promising new structures, if any, were also relaxed in r²SCAN, and count where it finds them clearly lower. A still lower one isn't ruled out.", "The remaining notes are on the crystal's structure and ground state.", "Tb is calculated as trivalent, with its 4f electrons held in the core, so their moment and levels are left out. Its PAW file is pslibrary's, regenerated with an added f projector that was set by agreement with VASP.", "r²SCAN puts Cu's and Ag's filled d levels too high, so such a compound's gap is typically 0.6 to 1.1 eV too narrow, and can close."], "caution": "Some of these results are doubtful; see the notes after them.", "values": {"host_band_gap_eV": 2.35, "stable_charges": [1, -1, -2, -3], "further_charges_may_be_stable": true, "transition_levels": [{"charges": "+1/-1", "above_valence_band_eV": 0.41, "below_conduction_band_eV": 1.94}, {"charges": "-1/-2", "above_valence_band_eV": null, "below_conduction_band_eV": null}, {"charges": "-2/-3", "above_valence_band_eV": 1.04, "below_conduction_band_eV": 1.31, "kind": "hole localised at the defect"}], "formation_energy_with_fermi_level_at_valence_band_top_eV": {"+1": 1.81, "-1": 2.63, "-2": 3.09, "-3": 4.14}, "formation_energy_with_fermi_level_in_mid_gap_eV": 0.61, "growth_for_these_energies": {"favours_the_defect": "most", "chemical_potentials_from_elements_at_0_K_eV": {"Tb": -5.5}, "in_equilibrium_with": ["solid Cu₃SiSe₄ from OQMD", "solid SiSe₂ (structure by analogy)", "solid Tb₈Se₁₅ from the Materials Project"]}, "opposite_growth": {"chemical_potentials_from_elements_at_0_K_eV": {"Tb": -4.29}, "in_equilibrium_with": ["elemental Si", "solid Cu₄Si from our own calculations", "solid Tb₂Se₃ (structure by analogy)"], "adds_to_formation_energy_eV": 1.21}, "unpaired_electrons_outside_4f_shells": {"+1": 0, "-1": 0, "-2": 1, "-3": 0}}, "structure": {"cell": {"a": 10.329, "c": 6.017}, "sites": [["Tb", "6c", 0.1328, 0.3562, 0], ["Cu", "2a", 0, 0, 0.452], ["Si", "2b", "1/3", "2/3", 0.5903], ["Se", "2b", "1/3", "2/3", 0.2162], ["Se", "6c", 0.0985, 0.2595, 0.468], ["Se", "6c", 0.1017, 0.5794, 0.7425]], "relaxed_in": "r²SCAN", "starting_structure": "a calculated one from the Materials Project"}, "ground_state": {"method": "r²SCAN", "program": "our DFT code", "energy_above_hull_meV_per_atom": 0, "magnetic_order_without_4f_moments": "none"}, "notes_on_the_results": {"notes": ["The level (+1/−1) is where those two charges cross, but the charge 0 may be stable between them, since its hole might trap itself in so polar a crystal, and no distortion that would trap it was calculated. The charge of +1 may not be stable at all, since the state at a charge of 0 may lie lower. The level (−1/−2) isn't settled, since if the localised hole comes out too deep, it comes out too near the valence band. The crossing (−1/−3) doesn't depend on that, and lies 0.76 eV above the valence-band top. At the level (−2/−3) the hole is localised on a single Cu (one with 3 Se neighbours). Its energy is taken from the orbital that it empties, in the distorted cell with that orbital filled, since r²SCAN would spread it out, and moves with the valence-band top from r²SCAN to HSE06. In our tests holes that spread this far over their neighbours came out 0.2 to 0.3 eV too deep in a cell of the usual size.", "At a charge of −3, its 8 nearest Se (at first 2.87 to 3.32 Å away) move about 0.05 Å outwards, and its nearest Cu (at first 3.23 Å away) moves by under 0.05 Å on average. At a charge of −1, its 8 nearest Se (at first 2.87 to 3.32 Å away) move by up to 0.3 Å outwards and 0.6 Å inwards, and its nearest Cu (at first 3.23 Å away) moves about 0.5 Å inwards. At a charge of +1, one Se atom nearby moves 2.2 Å towards the site, and then has 1 Cu at 2.30 Å and 2 Se at 2.46 to 2.57 Å. At a charge of −2 the defect has the localised hole. 42% of its orbital is on one Cu, with 26% in all on two Se nearby. The Cu's 3 bonds to Se, of 2.33 to 2.37 Å, shorten by between 0.00 and 0.05 Å.", "The following capture's numbers are only for information, and aren't settled, since the carrier is loosely trapped, and in GaN such a one's emission came out 0.8 eV too low. At a charge of −2 the defect can capture an electron from the conduction-band bottom, which frees 1.31 eV. The atoms then move, by 2.8 amu^½ Å in mass-weighted distance, and give 0.27 eV to phonons, so the emission peaks at 1.04 eV. Of that relaxation, 0.09 eV is the correction for the cell's size, mostly for the ions' polarisation beyond it. The motion and its forces are only those within the cell. By the forces that set off that motion, the phonons' mean energy is 18 meV, and so the Huang–Rhys factor is 14. That makes the band 0.16 eV wide at half its height in the cold, and 0.28 eV at 300 K. The two states' parabolas cross 1.0 eV up, which is the classical barrier to capture without light. Any error in HSE06's gap passes into these energies.", "These further numbers aren't settled. By r²SCAN's own states, at +1, 0, −1, −2 and −3, without the trapped one, (0/−1) lies 0.49 eV inside the valence band.", "These numbers aren't settled, and are only for information. Counted from the valence-band top, the runs put the level (−1/−2) at 0.47 eV.", "With the Fermi level less than 0.97 eV below the conduction-band bottom its energy is below zero, so it would form until it had pushed the Fermi level back.", "The size correction reaches 1.7 eV, so the energy at a charge of −3 is less sure. The charge −2 is stable by only 0.29 eV, which is within this method's error, so it may not be stable at all. Only the nearest neighbours are listed, so longer bonds may be left out."]}, "run_times": {"this_property": ["Our DFT code, r²SCAN single point (24 atoms, 36 k-points): 37 s on 4 vCPUs (Intel Xeon).", "Our DFT code, HSE06 single point with band energies (24 atoms, 36 k-points, bands at 2 k-points): 7.5 min on 32 vCPUs (Intel Xeon).", "Our DFT code, r²SCAN single point with band energies (24 atoms, 45 k-points, bands at 4 k-points): 41 s on 4 vCPUs (Intel Xeon).", "Our DFT code, r²SCAN DFPT Γ-point phonons, permittivity and Born charges with their ground state (24 atoms, 45 k-points, 288-point k-mesh for the field's response in a reduced basis): 69 min on 16 vCPUs (AMD EPYC).", "pydefect, finite-size charge corrections, 61 runs: 2 to 4 s each on 4 vCPUs (AMD EPYC), summing to 2.8 min.", "Its runs, timed or not, include those on the perfect crystal, and any on an element, but not those behind its hull of competing phases."]}}